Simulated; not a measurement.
{"formula": "ScIn3F6", "space_group": "I4/m", "property": "band gap under pressure", "method": {"name": "r²SCAN, from cells of slightly less and more volume with the shape and atoms relaxed, at 0 K", "program": "dft", "known_error": "In our tests of r²SCAN on nine mostly stiff crystals without moments, the gap's dE/d ln V was on average 1.0 eV from the measured one and its dE/dP 7 meV per GPa, though a soft crystal's error per GPa can be many times that."}, "notes": ["The remaining notes are on the crystal's structure and ground state.", "The gap of a halide in r²SCAN is typically 25 to 35% too narrow, by our tests."], "caution": "Some of these results are doubtful; see the notes after them.", "values": {"gap_slope_with_pressure_meV_per_GPa": -164, "gap_slope_with_log_volume_eV": 6.3, "least_direct_gap_slope_with_log_volume_eV": 4.73, "hydrostatic_bulk_modulus_GPa": 38.4}, "structure": {"cell": {"a": 6.32, "c": 9.239}, "sites": [["Sc", "2a", 0, 0, 0], ["In", "2b", 0, 0, 0.5], ["In", "4d", 0, 0.5, 0.25], ["F", "4e", 0, 0, 0.2183], ["F", "8h", 0.1264, 0.2941, 0]], "relaxed_in": "r²SCAN", "starting_structure": "a calculated one from the Open Quantum Materials Database"}, "ground_state": {"method": "r²SCAN", "program": "dft", "energy_above_hull_meV_per_atom": 119, "band_gap_eV": 2.16, "magnetic_order": "none"}, "notes_on_the_results": {"notes": ["With 2% less and more volume (steps of 0.02 in ln V), and the shape and atoms relaxed, the pressure changes by +0.81 and −0.73 GPa, which is a bulk modulus of 38.4 GPa. Each 1% of volume changes a by 0.46% and c by 0.07%.", "The r²SCAN gap changes by −127 meV when squeezed and by +125 meV when stretched, so dE/d ln V is 6.30 eV and dE/dP is −163.8 meV per GPa.", "The least direct gap changes by −96 meV when squeezed and by +94 meV when stretched, so its dE/d ln V is 4.73 eV and its dE/dP is −123.1 meV per GPa.", "A small strain leads to a lower energy, so the structure may be unstable, and these results are for it with its symmetry kept."]}, "run_times": {"this_property": ["r²SCAN relaxation in a fixed cell, 5 runs (10 atoms, 6×6×6 k-mesh): from 5 s (1 step) to 9 s (3 steps) on 16 vCPUs, summing to 34 s.", "r²SCAN single point with band energies, 3 runs (10 atoms, 4×4×4 k-mesh, bands at 45 k-points): 12 to 13 s each on 4 vCPUs (Intel Xeon), summing to 38 s.", "Together these used 12 vCPU-minutes."]}}